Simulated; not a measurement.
{"formula": "Sr2TiPd4Sb3", "space_group": "P-4m2", "property": "magnetic ordering temperature, exchange couplings and magnons", "method": {"name": "r²SCAN linear response, with a classical Monte Carlo", "program": "The DFT code and UppASD 6.0.2"}, "notes": ["The spins are turned slightly, with all the electrons free to relax, and the energy is mapped on E = −Σ J e·e over pairs of unit vectors, so a positive J favours parallel spins.", "The model leaves out anisotropy, which can hold a collinear order against a small gain.", "The Curie–Weiss temperature is much rougher than an ordering temperature, and can have the wrong sign where couplings compete.", "A coupling's neighbours are the number of such pairs that an atom of its first site has, on average.", "The values leave out spin–orbit coupling.", "The remaining notes are on the crystal's structure and ground state.", "r²SCAN can give a metal moments that are too large, or that the real one lacks, and can choose the wrong order."], "caution": "Some of these results are doubtful; see the notes after them.", "structure": {"cell": {"a": 4.503, "c": 11.102}, "sites": [["Sr", "2g", 0, 0.5, 0.2602], ["Ti", "1a", 0, 0, 0], ["Pd", "1c", 0.5, 0.5, 0.5], ["Pd", "1d", 0, 0, 0.5], ["Pd", "2g", 0, 0.5, 0.8727], ["Sb", "1b", 0.5, 0.5, 0], ["Sb", "2g", 0, 0.5, 0.6327]], "relaxed_in": "r²SCAN", "starting_structure": "a calculated one from the Alexandria database"}, "values": {"curie_temperature_K": null, "mean_field_temperature_K": null, "curie_weiss_temperature_K": 180, "model_keeps_the_order": false, "magnon_bandwidth_meV": null, "mean_spins_with_what_they_induce_μB": {"Ti": 1.29}, "chief_couplings": [{"pair": "Ti–Ti", "distance_Å": 4.5, "neighbours": 4, "J_meV": 20.5}, {"pair": "Ti–Ti", "distance_Å": 6.37, "neighbours": 4, "J_meV": -6.6}, {"pair": "Ti–Ti", "distance_Å": 10.07, "neighbours": 8, "J_meV": -1.0}, {"pair": "Ti–Ti", "distance_Å": 11.1, "neighbours": 2, "J_meV": 2.3}, {"pair": "Ti–Ti", "distance_Å": 12.8, "neighbours": 8, "J_meV": -0.6}]}, "ground_state": {"method": "r²SCAN", "program": "dft", "energy_above_hull_meV_per_atom": 72, "magnetic_order": "ferromagnetic"}, "notes_on_the_results": {"notes": ["In this calculation it is a metal.", "All of one atom's couplings add up to: Ti +46.7 meV. The model fades them out between 12 and 24 Å, and each sum is of the faded ones, though the chief couplings are given whole.", "Cooled in UppASD, the model ends in a spiral with a period of about 20 Å, 3.2 meV per spin below this order. That gain is 12.0% of the cooled state's energy. In that state the Ti–Ti pairs at 4.50 Å that are parallel in this order have a mean cosine of +0.58, and the Ti–Ti pairs at 6.37 Å that are parallel in this order have a mean cosine of +0.17.", "In a classical Monte Carlo (UppASD) the cooled state orders at 70 K, against 203 K in mean field. Since that state isn't the collinear order that was calculated, neither of its temperatures is given as a value. Couplings from small turns may not hold so far from the calculated order, so they suggest only that turning some spins would lower it.", "The response is on a k-mesh of 432 points, with a smearing of 0.1 eV.", "A metal's distant couplings converge slowly. In our test on 142 metals of up to 16 atoms, by the force theorem, a k-mesh 1.5 times as fine, with the couplings faded out by 36 Å, changed the mean-field temperature by a median 1%. It changed those stiffnesses and magnon speeds that we would give as values by a median 3%, and one in ten by over 14%, and it reversed the order's stability against small turns in 9 of the metals."]}, "run_times": {"this_property": ["r²SCAN single point (10 atoms, 72 k-points, spin-polarised, light settings): 19 s on 4 vCPUs (Intel Xeon).", "r²SCAN single point with exchange couplings (10 atoms, 432 k-points, spin-polarised): 19 min on 8 vCPUs (Intel Xeon).", "UppASD, classical Heisenberg Monte Carlo temperature scan with the model's ground state (1 spin and 126 couplings per cell, supercells of some thousands of spins): 4.0 min on 2 vCPUs (AMD EPYC).", "Together these used 2.7 vCPU-hours."]}}